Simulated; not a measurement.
{"what": "Modifying a surface, as before an etch: added Cl, on bare W(110)", "coverage": "6 Cl atoms in the cell, which is 7.1 per nm², or 1/2 for each (1×1) cell of the unreconstructed face", "series": "The coverage changes, through 1, 3, 4, 6, 9 and 12 in the cell.", "method": "Plane-wave PAW DFT in our DFT code, with a smooth cutoff centred on 570 eV, a shifted 4×4 mesh, a dipole correction, and Gaussian smearing of 0.2 eV, extrapolated to zero. Slabs and gases were relaxed in r²SCAN+rVV10. RPBE and rev-vdW-DF2 are single points on the r²SCAN+rVV10 structures and lattice, and of those only rev-vdW-DF2 has dispersion. The cell keeps the untreated lattice, so a modified layer can be strained. Energies have no zero-point, thermal or spin–orbit terms, and none is a barrier. Each slab's energy had a search for lower electronic states, spin-polarised ones included. Each gas is the lowest of a few shapes, in each functional's own lowest spin, which needn't be the measured ground state.", "starting_surface": "W₆₀, over 84.8 Å². The slab was cut from the bulk crystal, with 5 atomic layers. The lowest 2 are held at the bulk's places.", "search": "Basin hopping with short anneals, on the learned potentials PET-MAD-XS and PET-MAD-S (1.6), which have no spin, tried 12,001 structures, with the added atoms on the surface, in its bonds and beneath it. The lowest structures with other added elements were also tried here, first on a learned potential. The surface's own atoms could move, but none was added or lost. A structure didn't count if a molecule had come off, if two like added atoms had bonded, if one lay among the held atoms, or if it stood over 6 Å above the starting top. DFT calculated 16 of them and relaxed 7, with PET-MAD-S choosing the optimiser's steps. DFT ranked them without spin, apart from the few that had a search for lower states. The lowest in this cell needn't be the real surface's form, nor one that it can reach.", "known_errors": "This kind's check against measurements passed for structures, and missed for energies and levels. In r²SCAN+rVV10, 25 bond lengths of adatoms on metals, Si and Ge were off by a mean 1.3% (0.03 Å), and the commonest site was right in all 30 layers, though for I on Ni(100) the lowest structure was a rebuilt one, and not the measured overlayer. It overbound H, O, Cl and I on metals by a mean 12% of the bond to the free atom (0.41 eV in 14 cases, against a mark of 8%), and by 28% in the four with a halogen. On those 14, rev-vdW-DF2 erred by 12% and RPBE by 5%. They take the lowest calculated coverage, which can be below the measured one. In r²SCAN+rVV10, eight changes of a work function, ionisation energy or electron affinity were off by a mean 38% (0.51 eV, against a mark of 25%), and 11 of 12 measured signs were right. The largest error was 87% (2.6 eV), for O on diamond, where the search found a rebuilt layer that the real surface needn't have. Against nine measured enthalpies of reactions among main-group gases, the bare electronic energies were off by a mean 2% (0.16 eV) in r²SCAN+rVV10, 8% in RPBE, 5% in rev-vdW-DF2 and 2% in HSE06. Against four of tungsten's fluorides, which also lack spin–orbit coupling, r²SCAN+rVV10 overbound by a mean 7% (0.9 eV). Removal energies haven't been checked against measurements, and aren't etch rates. They can jump by several eV between coverages, with how well the hole heals. Of about 1,600 whose remaining atoms another calculation also reached, a fifth were over 10% lower with the rest in its lowest known form. RPBE's removal energies can be far below the others'. In one test each on Si, TiN and HfO₂, relaxing the slabs in RPBE at its own volume raised them by 1, 5 and 19% (up to 0.65 eV), which closed under a fifth of that difference. A second search, twice as hard and from another seed, ended over 0.05 eV a cell above or below the first in 3 of 78 plain overlayers, and in 33 of 76 rebuilt layers. Those 33 differed by a median 3% of the mean reaction energy (0.04 eV), and four by over 10%. On the same structures and one k-point, VASP differed from our DFT code by a mean 0.7% in both 173 reaction energies (0.01 eV) and 100 removal energies (0.03 eV).", "lowest_structure_in_r²SCAN+rVV10": "The added atoms lie on the surface, and break none of its back bonds.", "reaction_energies_eV (negative is downhill)": [{"reaction": "1/2 Cl₂(g) → Cl(surface)", "mean_from_the_starting_surface": {"r²SCAN+rVV10": -2.93, "RPBE": -2.18, "rev-vdW-DF2": -2.69}, "methods_on_its_sign": "they agree", "mean_from_4_to_6_in_the_cell": {"r²SCAN+rVV10": -2.65, "RPBE": -1.89, "rev-vdW-DF2": -2.43}}, {"reaction": "Cl(g) → Cl(surface)", "mean_from_the_starting_surface": {"r²SCAN+rVV10": -4.24, "RPBE": -3.47, "rev-vdW-DF2": -4.1}, "methods_on_its_sign": "they agree"}, {"reaction": "HCl(g) → Cl(surface) + 1/2 H₂(g)", "mean_from_the_starting_surface": {"r²SCAN+rVV10": -1.97, "RPBE": -1.27, "rev-vdW-DF2": -1.83}, "methods_on_its_sign": "they agree"}], "taking_off_an_atom": {"about": "The energy to take one atom of the surface into the gas, alone or with ligands from within 5 Å. PET-MAD-S ranked up to 12 unlike atoms that have enough within that reach, mostly with only their own and the nearest others, and DFT relaxed what the easiest of those left behind. That had no further search, so each value is an upper bound on its reaction's energy in this cell. A lone atom was taken from a modified site. Bonds and moves are net changes, since a like atom can drop into the hole. Only these products were tried.", "from_this_surface": [{"leaves_as": "W(g)", "its_unpaired_electrons_in_r²SCAN+rVV10": 6, "energy_eV": {"r²SCAN+rVV10": 9.02, "RPBE": 8.07, "rev-vdW-DF2": 9.35}, "methods_on_the_sign": "they agree", "bonds_cut": {"W–W": 6, "W–Cl": 1}, "net_bonds_gained_by_the_rest": {"W–Cl": -2}, "atoms_tried": 4, "largest_move_of_the_rest_Å": 0.88}, {"leaves_as": "WCl₄(g)", "its_unpaired_electrons_in_r²SCAN+rVV10": 2, "energy_eV": {"r²SCAN+rVV10": 9.55, "RPBE": 6.51, "rev-vdW-DF2": 9.04}, "methods_on_the_sign": "they agree", "bonds_cut": {"W–W": 6, "W–Cl": 10}, "its_ligands": "It had 2 of its 4 ligands, and took 2 from other atoms.", "atoms_tried": 4, "largest_move_of_the_rest_Å": 0.19}, {"leaves_as": "WCl₅(g)", "its_unpaired_electrons_in_r²SCAN+rVV10": 1, "energy_eV": {"r²SCAN+rVV10": 11.07, "RPBE": 7.51, "rev-vdW-DF2": 10.18}, "methods_on_the_sign": "they agree", "bonds_cut": {"W–W": 6, "W–Cl": 14}, "its_ligands": "It had 1 of its 5 ligands, and took 4 from other atoms.", "atoms_tried": 2, "largest_move_of_the_rest_Å": 0.27, "with_the_rest_in_its_lowest_known_form": {"about": "Another calculation reached a lower structure of the remaining atoms, by taking W off the surface with added Cl (1 in the cell). Getting there from this one may take several hops, which weren't calculated.", "energy_eV": {"r²SCAN+rVV10": 10.52, "RPBE": 7.03, "rev-vdW-DF2": 9.75}}}], "from_the_starting_surface": [{"leaves_as": "W(g)", "its_unpaired_electrons_in_r²SCAN+rVV10": 6, "energy_eV": {"r²SCAN+rVV10": 10.45, "RPBE": 9.5, "rev-vdW-DF2": 10.59}, "methods_on_the_sign": "they agree", "bonds_cut": {"W–W": 6}, "atoms_tried": 1, "largest_move_of_the_rest_Å": 0.06}]}, "the_modified_layer": {"about": "All in r²SCAN+rVV10, as means over each group. For the surface's own atoms, two numbers are the values before and after the modification. Bonds are judged by distance. A back bond joins two of the starting surface's atoms, other than H and terminal groups, and counts as broken once it's 25% longer or another atom has gone into it. ICOHP (more negative for a stronger covalent bond, and not a bond energy) and the bond order ICOBI come from our DFT code's own, still provisional projection, and compare only between bonds of the same elements. Bader's charges are left out where their basins are in doubt. Löwdin's depend on the projection, and show only trends.", "added_atoms": [{"atoms": "6 Cl, bonded to 3 W", "height_over_those_Å": 1.96, "Bader_charge_e": -0.61, "Löwdin_charge_e": -0.2, "Cl–W": {"length_Å": 2.586, "range_Å": [2.45, 2.69], "ICOHP_eV": -2.08, "ICOBI": 0.29}}], "lowest_and_highest_added_atom_over_the_starting_top_Å": [1.98, 2.02], "mean_distance_to_the_nearest_like_added_atom_Å": {"Cl": 3.41}, "the_surface's_atoms": [{"atoms": "6 W, bonded to 1 Cl of the added atoms", "rise_Å": -0.04, "Bader_charge_e": [-0.07, 0.21], "change_of_Löwdin_charge_e": 0.07, "back_bonds_an_atom": {"before": 6.0, "kept": 6.0}, "kept_back_bonds": {"to": "W", "length_Å": [2.717, 2.708], "ICOHP_eV": [-2.6, -2.53], "ICOBI": [0.621, 0.586]}}, {"atoms": "6 W, bonded to 2 Cl of the added atoms", "rise_Å": 0.07, "Bader_charge_e": [-0.07, 0.27], "change_of_Löwdin_charge_e": 0.13, "back_bonds_an_atom": {"before": 6.0, "kept": 6.0}, "kept_back_bonds": {"to": "W", "length_Å": [2.717, 2.741], "ICOHP_eV": [-2.6, -2.39], "ICOBI": [0.621, 0.559]}}], "broken_back_bonds_in_the_cell": 0}, "levels_eV": {"work_function_before_and_after": {"r²SCAN+rVV10": [4.93, 4.45], "RPBE": [4.64, 4.24], "rev-vdW-DF2": [5.0, 4.55]}, "its_change": {"r²SCAN+rVV10": -0.49, "RPBE": -0.41, "rev-vdW-DF2": -0.45}}, "other_structures": {"others_that_r²SCAN+rVV10_relaxed_to_within_0.01_to_0.2_eV_a_cell": 4, "some_with_other_sites_or_bonds (which needn't be the next lowest)": [{"r²SCAN+rVV10_energy_above_this_one_eV_a_cell": 0.24, "added_atoms": "4 Cl bonded to 3 W; 2 Cl bonded to 2 W. Broken bonds of the surface's own: 0."}]}, "structure": {"about": "Relaxed in r²SCAN+rVV10, in Cartesian Å, and without its 36 deepest atoms.", "cell": [[10.485, 0.0, 0.0], [-3.813, 8.088, 0.0], [0.0, 0.0, 28.0]], "added": ["Cl 6.60 4.53 12.90", "Cl 8.51 0.48 12.90", "Cl 3.05 4.85 12.85", "Cl 4.96 0.80 12.85", "Cl -1.86 7.47 12.85", "Cl 0.04 3.42 12.85"], "others": ["W 1.95 3.28 10.97", "W 0.04 7.32 10.97", "W 4.79 4.73 10.94", "W 6.70 0.68 10.94", "W 7.60 6.05 10.94", "W 9.51 2.01 10.94", "W 1.43 0.69 10.84", "W -0.48 4.73 10.84", "W 4.28 2.03 10.84", "W 2.37 6.08 10.84", "W 5.26 7.39 10.82", "W 7.16 3.34 10.82", "W 2.86 1.34 8.73", "W 0.96 5.38 8.73", "W -1.43 6.73 8.72", "W 0.48 2.69 8.72", "W 1.43 8.08 8.72", "W 3.34 4.04 8.72", "W -3.81 8.09 8.71", "W -1.90 4.04 8.71", "W 3.81 6.74 8.71", "W 5.72 2.69 8.71", "W 8.11 1.33 8.69", "W 6.20 5.38 8.69"]}, "run_times": ["r²SCAN+rVV10 relaxation of the starting surface in our DFT code, with other functionals' single points (60 atoms): 1,754 s on 16 vCPUs (AMD EPYC).", "r²SCAN+rVV10 relaxations of a gas in our DFT code, with other functionals' single points, 7 runs (1 to 6 atoms): 29 to 655 s each on 8 vCPUs (AMD EPYC).", "relaxations with the treatment undone, on the learned potential PET-MAD-S (1.6): 19 s on 32 vCPUs (AMD EPYC).", "r²SCAN+rVV10 relaxations of the surfaces that products leave behind, in our DFT code, with other functionals' single points, 2 runs (59 to 60 atoms): 633 to 2,543 s each on 32 vCPUs (AMD EPYC).", "basin hopping on the learned potentials PET-MAD-XS and PET-MAD-S (1.6), 2 runs (66 atoms): 650 to 728 s each on 16 vCPUs (AMD EPYC, Intel Xeon).", "r²SCAN+rVV10 relaxations of a coverage's candidates in our DFT code, with other functionals' single points (66 atoms): 2,321 s on 32 vCPUs (AMD EPYC).", "relaxations with a learned potential, and not DFT (66 atoms): 1 s on one shared H100."]}